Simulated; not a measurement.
{"formula": "Ca3Cu6Al2", "space_group": "Im-3m", "property": "Bader charges", "method": {"name": "r²SCAN, with Bader's analysis of the density", "program": "our DFT code", "known_error": "In our tests on over 100 crystals, our DFT code's and VASP's mean charges of an element differed by 0.01 e in the median, and by about 0.3 e at most, in perchlorates, where our DFT code's match a calculation with all the electrons."}, "notes": ["A Bader charge is not an oxidation state: in a salt it's usually smaller, and in an alloy it also counts how the atoms share the space.", "Our own script averages the atoms' charges, and gives any maximum of the density on a bond between two like atoms of a non-metal or metalloid to those atoms.", "Electrons between the atoms, as in an electride, count as an atom's unless the density has a maximum there."], "structure": {"cell": {"a": 9.222}, "sites": [["Ca", "12e", 0.2913, 0, 0], ["Cu", "24h", 0, 0.3277, 0.3277], ["Al", "8c", 0.25, 0.25, 0.25]], "relaxed_in": "r²SCAN", "starting_structure": "a calculated one from the Alexandria database"}, "values": {"mean_charges_e": {"Ca": 1.3, "Cu": -0.86, "Al": 0.7}, "mean_basin_volumes_Å3": {"Ca": 14.6, "Cu": 19.4, "Al": 16.6}, "electrons_outside_the_atoms_per_formula_unit": 0.15}, "ground_state": {"method": "r²SCAN", "program": "our DFT code", "energy_above_hull_meV_per_atom": 48, "magnetic_order": "none"}, "notes_on_the_results": {"notes": ["The density has maxima away from the nuclei, whose 0.15 electrons per formula unit belong to no atom."]}, "run_times": {"this_property": ["Our DFT code, r²SCAN single point with Bader charges (22 atoms, 7×7×7 k-mesh): 9 s on 16 vCPUs (AMD EPYC)."]}}